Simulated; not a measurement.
{"material": "amorphous SiO₂/largely crystalline HfO₂ with an oxide layer of 75% Al and 25% V", "family": "dipole layers between amorphous silica and largely crystalline hafnia", "design": {"dopant": "V", "codopant": "Al", "share": 75}, "added_cations_1e14_per_cm2": {"Al": 5.44, "V": 1.81}, "method": "Learned potentials made this structure. NEP89 quenched the two films, and PET-MAD relaxed them, and then, with every mass set to 25 u, melted the middle of the stack at 5000 K, held it at 3200 K for 4.5 ps, cooled it to 1400 K in 9 ps and then to 100 K, and relaxed it. r²SCAN at 500 eV (PAW, Γ point, dipole correction) then relaxed it for up to 12 steps, towards 0.12 eV/Å. Atoms tagged 0 stayed where the potentials put them, and those tagged 2 moved as one body. The undoped stacks' and crystalline oxides' values were calculated beforehand in the DFT code, with the same PAW files. A threshold shift is the vacuum step of a blank, which is the same stack with a layer of HfO₂, less this stack's.", "check_against_measurements": "This method missed its check: for six elements, differences between mean shifts were 0.32 V off, where 0.25 was allowed and predicting no change gives 0.44. That supports a large change's direction, and not its size. The other quantities are unchecked. Measured with Al alone, in other stacks: +40 mV for each 10¹⁴/cm² (Suarez-Segovia et al., IEEE Electron Device Letters), and +0.12 V for 0.56 nm of its oxide (Zheng et al., IEEE Transactions on Electron Devices, 2022). No measured shift was compared for V.", "limits": "There is no silicon channel, gate metal or fixed charge, and the layer was put at the interface by hand. The potentials have no explicit long-range electrostatics. PET-MAD's energies favour large dipoles more than r²SCAN's do, so it probably exaggerates differences between layers. The slab's free faces can set its gap. The melt's height is fixed by an assumed volume for each oxide, which the added thickness mostly repeats.", "note": "This is one small glass. Its step scatters from glass to glass by 0.6 to 1.2 V, depending on the layer, so only the mean of many is a prediction. A state's shares are as the DFT code divides it among the atoms, and another division would give other shares.", "zero_of_the_shifts": "The blank only adds HfO₂ to HfO₂, which should shift nothing, yet its vacuum step lies 0.26 ± 0.05 V from that of the stack with no layer, for an unknown cause. So the zero of these shifts is unsure by about that much, and those from the blank were mostly more negative than the measured ones.", "threshold_shift_of_all_cells_V": {"mean": 0.284, "standard_error": 0.077, "cells": 127, "mean_from_the_stack_with_no_layer": 0.555}, "r2SCAN": {"vacuum_step_hafnia_less_silica_eV": -1.288, "slab_gap_eV": 1.959, "highest_filled_state_shares": {"O": 0.93, "Si": 0.07, "Hf": 0.0, "Al": 0.0, "V": 0.0}, "lowest_empty_state_shares": {"O": 0.23, "Si": 0.0, "Hf": 0.03, "Al": 0.0, "V": 0.74}, "threshold_shift_V": 0.32, "largest_force_left_eV_per_angstrom": 0.07, "dopants": {"Al": {"effective_coordination_number": 4.04, "oxygen_bond_angstrom": 1.771, "share_of_its_oxygens_on_Si": 0.3, "share_of_its_oxygens_on_Hf": 0.61}, "V": {"effective_coordination_number": 3.73, "oxygen_bond_angstrom": 1.716, "share_of_its_oxygens_on_Si": 0.11, "share_of_its_oxygens_on_Hf": 0.44}}, "Si_O_Si_bridges": 42, "oxygens_on_one_Si": 11, "O_O_bonds": 0}, "structure_from_the_learned_potentials": {"cell_angstrom": [10.5, 10.5, 29.0], "elements": "O O O Si O O Si O O Si Si Si O O Si Si O Si O Si O Si Si Si O O Si O Si O O O Si Si O O Si O O Si O O Si O O O O O O O O O O Si O Si Si O O Si O O O O O O O O Si O O O O Hf Hf O O O O O O O O Hf Hf O O Hf O O O Hf O O O O Hf Hf O O O O Hf O Hf O O O Hf O Hf Hf O O O O O Hf Hf Hf O O O Hf Hf O O Hf O Hf O O O Hf O Hf O O O O Hf O Hf O Al O O O O O O V O Al O O Al O V Al O Al O O Al O", "tags": "0110111100111100010000100000110111010111101111010000110011100111100010102121122122212112121111111122221112222122121112211221221112222211211222111111111111111111111111", "positions_angstrom": [[9.99, 1.163, 5.517], [6.43, 0.853, 11.359], [0.156, 5.499, 15.559], [6.334, 0.602, 7.307], [10.251, 8.555, 9.523], [8.319, 5.251, 12.335], [8.035, 3.69, 11.977], [2.286, 10.303, 11.321], [8.33, 4.993, 8.009], [7.31, 4.896, 9.273], [0.815, 1.779, 9.185], [3.64, 7.792, 9.38], [8.498, 10.121, 10.798], [0.906, 2.912, 10.37], [10.016, 8.405, 7.897], [2.273, 7.023, 7.127], [2.165, 5.665, 6.229], [7.66, 6.594, 11.708], [5.89, 4.426, 8.593], [10.462, 2.546, 6.306], [2.137, 4.033, 8.298], [7.879, 7.685, 6.083], [2.074, 5.06, 12.429], [8.198, 4.75, 6.392], [9.816, 9.944, 7.396], [5.176, 10.099, 6.755], [4.969, 8.501, 6.977], [7.59, 0.715, 6.288], [7.096, 3.446, 14.877], [7.31, 6.268, 10.132], [8.616, 7.689, 7.521], [4.404, 0.353, 10.175], [0.359, 2.867, 11.917], [10.015, 9.751, 10.584], [2.608, 6.528, 8.652], [7.56, 3.709, 10.412], [9.007, 10.452, 6.072], [2.665, 0.457, 17.87], [0.178, 5.6, 9.455], [7.013, 10.268, 10.277], [4.841, 9.502, 12.488], [3.49, 7.952, 6.532], [5.364, 8.199, 11.661], [8.69, 7.75, 12.049], [0.083, 0.615, 9.992], [4.076, 7.5, 10.889], [8.546, 9.016, 5.32], [7.119, 3.275, 13.249], [6.987, 0.029, 8.672], [0.841, 7.789, 7.176], [8.214, 6.169, 5.55], [1.482, 3.083, 5.945], [1.733, 6.486, 13.129], [4.889, 0.504, 11.762], [6.249, 7.796, 6.239], [5.566, 3.624, 7.194], [1.612, 5.072, 9.479], [6.199, 7.026, 12.408], [2.28, 1.155, 8.878], [2.477, 4.132, 6.713], [10.492, 2.224, 7.889], [4.134, 1.585, 12.631], [6.362, 8.822, 10.565], [2.664, 9.054, 9.135], [0.632, 4.32, 12.513], [5.664, 2.043, 7.507], [4.088, 3.887, 6.566], [4.992, 8.235, 8.566], [2.866, 0.003, 9.861], [6.736, 4.058, 6.146], [9.285, 2.626, 12.036], [9.41, 3.754, 5.962], [3.421, 0.386, 21.666], [8.762, 0.137, 19.427], [2.008, 5.642, 22.151], [4.276, 8.968, 16.76], [10.31, 8.011, 14.432], [8.629, 2.144, 23.631], [8.631, 9.14, 23.632], [2.255, 5.382, 20.098], [0.893, 0.393, 21.866], [6.144, 3.894, 21.866], [0.571, 9.144, 23.678], [3.542, 0.175, 15.872], [9.925, 0.392, 23.258], [5.491, 0.631, 18.245], [0.89, 9.133, 17.22], [2.009, 9.142, 22.152], [6.931, 3.805, 18.183], [8.63, 5.644, 23.633], [1.301, 1.84, 12.851], [9.008, 7.181, 19.58], [10.483, 0.854, 18.716], [8.557, 6.322, 17.634], [7.557, 5.767, 20.108], [7.873, 10.394, 17.596], [4.163, 7.124, 19.724], [6.618, 6.41, 16.739], [8.672, 7.387, 21.674], [3.379, 9.14, 23.624], [8.673, 0.388, 21.675], [0.571, 2.144, 23.679], [7.349, 0.196, 15.578], [5.869, 7.171, 18.397], [6.149, 9.189, 18.092], [6.145, 0.395, 21.866], [3.42, 3.89, 21.668], [0.892, 3.892, 21.863], [4.672, 7.392, 23.253], [4.775, 9.136, 19.689], [7.261, 9.144, 22.159], [2.007, 2.144, 22.151], [3.104, 2.264, 15.319], [5.819, 2.143, 23.68], [4.933, 5.346, 19.934], [9.797, 3.86, 17.895], [10.1, 5.537, 19.77], [4.672, 0.392, 23.252], [9.925, 3.892, 23.257], [1.011, 4.142, 19.112], [2.041, 2.547, 19.954], [0.894, 7.392, 21.865], [6.146, 7.394, 21.868], [3.792, 3.852, 19.582], [4.672, 3.892, 23.252], [5.819, 5.642, 23.68], [7.484, 9.017, 19.841], [3.884, 3.937, 16.232], [2.933, 7.123, 18.296], [7.259, 2.144, 22.158], [3.378, 2.141, 23.622], [3.38, 5.644, 23.623], [0.572, 5.642, 23.678], [9.925, 7.392, 23.257], [3.061, 4.184, 13.372], [8.355, 4.07, 19.444], [3.422, 7.388, 21.667], [7.667, 2.02, 19.843], [4.866, 2.175, 20.091], [8.67, 3.891, 21.675], [7.26, 5.643, 22.16], [5.819, 9.145, 23.679], [3.827, 0.394, 19.567], [8.282, 9.918, 14.111], [6.06, 2.294, 18.681], [2.152, 9.508, 19.961], [7.853, 4.802, 15.576], [2.41, 4.269, 17.751], [2.202, 7.324, 15.584], [0.029, 9.649, 12.21], [10.028, 8.963, 19.456], [1.107, 9.996, 18.534], [2.358, 10.269, 14.344], [9.317, 5.02, 16.61], [5.565, 3.672, 15.274], [4.607, 3.066, 17.794], [2.974, 2.442, 13.558], [6.867, 8.276, 16.296], [0.916, 6.782, 14.678], [9.263, 8.828, 13.243], [5.425, 0.383, 15.326], [3.532, 7.379, 16.724], [4.604, 5.99, 16.277], [2.519, 5.107, 10.86], [1.534, 10.496, 12.831], [7.775, 2.125, 15.517]]}, "structure_after_r2SCAN": {"cell_angstrom": [10.5, 10.5, 29.0], "elements": "O O O Si O O Si O O Si Si Si O O Si Si O Si O Si O Si Si Si O O Si O Si O O O Si Si O O Si O O Si O O Si O O O O O O O O O O Si O Si Si O O Si O O O O O O O O Si O O O O Hf Hf O O O O O O O O Hf Hf O O Hf O O O Hf O O O O Hf Hf O O O O Hf O Hf O O O Hf O Hf Hf O O O O O Hf Hf Hf O O O Hf Hf O O Hf O Hf O O O Hf O Hf O O O O Hf O Hf O Al O O O O O O V O Al O O Al O V Al O Al O O Al O", "tags": "0110111100111100010000100000110111010111101111010000110011100111100010102121122122212112121111111122221112222122121112211221221112222211211222111111111111111111111111", "positions_angstrom": [[9.99, 1.163, 5.517], [6.393, 0.865, 11.317], [-0.126, 5.47, 15.302], [6.334, 0.602, 7.307], [10.248, 8.53, 9.512], [8.23, 5.21, 12.316], [7.949, 3.656, 11.917], [2.256, 10.3, 11.257], [8.33, 4.993, 8.009], [7.31, 4.896, 9.273], [0.794, 1.773, 9.176], [3.635, 7.794, 9.368], [8.476, 10.107, 10.786], [0.813, 2.917, 10.336], [10.016, 8.405, 7.897], [2.273, 7.023, 7.127], [2.165, 5.665, 6.229], [7.596, 6.568, 11.699], [5.89, 4.426, 8.593], [10.462, 2.546, 6.306], [2.137, 4.033, 8.298], [7.879, 7.685, 6.083], [1.922, 5.1, 12.363], [8.198, 4.75, 6.392], [9.816, 9.944, 7.396], [5.176, 10.099, 6.755], [4.969, 8.501, 6.977], [7.59, 0.715, 6.288], [6.798, 3.454, 14.665], [7.234, 6.251, 10.134], [8.616, 7.689, 7.521], [4.386, 0.332, 10.105], [0.254, 2.854, 11.869], [9.988, 9.739, 10.536], [2.608, 6.528, 8.652], [7.601, 3.675, 10.334], [9.007, 10.452, 6.072], [2.29, 0.427, 17.579], [0.167, 5.644, 9.386], [6.992, 10.263, 10.268], [4.788, 9.534, 12.441], [3.49, 7.952, 6.532], [5.329, 8.216, 11.655], [8.651, 7.708, 11.974], [0.042, 0.602, 9.947], [4.05, 7.505, 10.879], [8.546, 9.016, 5.32], [6.876, 3.248, 13.044], [6.987, 0.029, 8.672], [0.841, 7.789, 7.176], [8.214, 6.169, 5.55], [1.482, 3.083, 5.945], [1.507, 6.547, 12.96], [4.845, 0.524, 11.693], [6.249, 7.796, 6.239], [5.566, 3.624, 7.194], [1.59, 5.103, 9.432], [6.154, 7.038, 12.414], [2.256, 1.164, 8.854], [2.477, 4.132, 6.713], [10.492, 2.224, 7.889], [4.056, 1.648, 12.478], [6.344, 8.819, 10.566], [2.653, 9.044, 9.088], [0.509, 4.315, 12.447], [5.664, 2.043, 7.507], [4.088, 3.887, 6.566], [4.992, 8.235, 8.566], [2.847, -0.006, 9.806], [6.736, 4.058, 6.146], [9.191, 2.593, 12.059], [9.41, 3.754, 5.962], [3.016, 0.352, 21.322], [8.414, 0.119, 19.141], [1.604, 5.608, 21.807], [4.017, 8.957, 16.501], [10.033, 8.042, 14.363], [8.225, 2.11, 23.287], [8.227, 9.106, 23.288], [1.861, 5.332, 19.755], [0.489, 0.359, 21.522], [5.74, 3.86, 21.522], [0.167, 9.109, 23.334], [3.37, 0.238, 15.715], [9.52, 0.358, 22.914], [5.05, 0.642, 17.829], [0.491, 9.124, 16.9], [1.605, 9.108, 21.808], [6.604, 3.767, 17.82], [8.226, 5.61, 23.289], [1.229, 1.829, 12.746], [8.652, 7.153, 19.258], [10.107, 0.846, 18.392], [8.252, 6.332, 17.311], [7.188, 5.739, 19.759], [7.517, 10.42, 17.325], [3.9, 7.13, 19.434], [6.329, 6.44, 16.397], [8.268, 7.353, 21.33], [2.975, 9.106, 23.28], [8.268, 0.354, 21.331], [0.166, 2.109, 23.335], [7.13, 0.24, 15.31], [5.564, 7.175, 18.066], [5.812, 9.205, 17.757], [5.741, 0.361, 21.522], [3.015, 3.856, 21.324], [0.487, 3.858, 21.519], [4.268, 7.358, 22.909], [4.456, 9.153, 19.378], [6.856, 9.11, 21.815], [1.603, 2.11, 21.807], [2.878, 2.244, 15.121], [5.414, 2.109, 23.335], [4.58, 5.316, 19.63], [9.43, 3.836, 17.563], [9.728, 5.502, 19.439], [4.268, 0.358, 22.908], [9.52, 3.858, 22.913], [0.645, 4.104, 18.756], [1.661, 2.507, 19.61], [0.49, 7.358, 21.521], [5.741, 7.36, 21.524], [3.416, 3.844, 19.259], [4.268, 3.858, 22.908], [5.415, 5.608, 23.336], [7.128, 9.006, 19.526], [3.551, 4.009, 15.92], [2.671, 7.096, 18.018], [6.855, 2.11, 21.814], [2.973, 2.107, 23.278], [2.975, 5.61, 23.279], [0.168, 5.607, 23.334], [9.52, 7.358, 22.913], [2.892, 4.252, 13.362], [7.982, 4.042, 19.113], [3.017, 7.354, 21.322], [7.267, 1.992, 19.512], [4.494, 2.15, 19.747], [8.265, 3.857, 21.331], [6.856, 5.609, 21.816], [5.415, 9.111, 23.335], [3.448, 0.375, 19.255], [8.117, 10.014, 13.851], [5.682, 2.286, 18.329], [1.782, 9.467, 19.629], [7.54, 4.84, 15.279], [2.039, 4.264, 17.394], [1.89, 7.317, 15.413], [-0.015, 9.624, 12.142], [9.677, 8.945, 19.151], [0.719, 9.972, 18.22], [2.218, 10.201, 14.238], [8.996, 5.02, 16.31], [5.26, 3.666, 15.001], [4.264, 3.126, 17.483], [2.876, 2.48, 13.387], [6.601, 8.302, 15.98], [0.628, 6.794, 14.493], [9.127, 8.889, 13.101], [5.229, 0.401, 15.042], [3.275, 7.382, 16.459], [4.321, 6.022, 15.937], [2.459, 5.087, 10.831], [1.455, 10.485, 12.735], [7.524, 2.176, 15.328]]}, "run_times": ["melt and quench of 2 cells with the learned potential PET-MAD, 64 runs (166 atoms): 2,394 to 5,449 s each on 4 vCPUs (AMD EPYC, Intel Xeon).", "r²SCAN relaxation, 128 runs (166 atoms): 111 to 646 s each on 16 vCPUs (AMD EPYC, Intel Xeon).", "HSE06 single point, 4 runs (166 atoms): 408 to 1,117 s each on 16 vCPUs (AMD EPYC, Intel Xeon)."]}